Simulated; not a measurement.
{"material": "P-3m1 Ti₂O(01-11) on Fm-3m Pd(100)", "family": "joints between two conductors", "design": {"substrate": "Pd", "film": "Ti2O", "fit": 1}, "method": "One abrupt interface between two stoichiometric slabs in vacuum, at 0 K, with the film strained to the substrate. Indices are on the axes of each space group's standard setting. Each crystal was relaxed beforehand in r²SCAN+rVV10 in VASP. The learned potential PET-MAD ranked its faces and endings, and with D3 chose the arrangement, and but for magnetic metals and some other magnets set the film's thinning and inner displacements and each slab's far face, which DFT holds as they are. r²SCAN+rVV10 in our DFT code (PAW, 480 eV, dipole correction) relaxed up to 6 Å on each side of the interface, and the same atoms of each slab alone, for up to three pairs of endings. The values are those of the pair with the highest work of separation less the cost of its two cuts, which is the potential's less what the bare slabs gain in DFT.", "check_against_measurements": {"summary": "The works were compared with published values for 30 pairs. The 6 pairs of solid elements, whose values rest on estimated surface energies, were 0.27 J/m² off (root mean square), but the 24 of a metal on a carbide, nitride or boride, mostly measured as liquid drops and then raised by 28% (the median by which the solid metals' calculated surface energies exceed their liquids' measured surface tensions), were 1.3 J/m² too high on average, and their differences hardly beat predicting none (1.15 against 1.26 J/m²). The work functions of 41 faces, nearly all of elements, were 0.31 eV off, and 0.11 eV too low on average. Works between other compounds, and the distance, are unchecked. About a fifth of the library was added after this comparison: most of its magnets, ordered alloys and semimetals, every crystal of over 24 atoms, and those with Pr, Nd or a noble gas.", "properties": {"work of separation": {"bar": "missed, with an error in a change of 1.18 J/m², against a bar of 0.45 and 1.44 for predicting no change", "least_change_taken_as_resolved": "1.45 J/m²"}, "contact potential": {"bar": "missed, with an error in a change of 0.41 eV, against a bar of 0.30 and 0.82 for predicting no change", "least_change_taken_as_resolved": "0.45 eV"}}}, "warnings": ["Nothing tests how far the two crystals would react in time, or whether this interface could be grown. Other faces, endings or oxygen contents can give very different values."], "substrate": {"formula": "Pd", "space_group": "Fm-3m", "lattice_lengths_A": [3.897, 3.897, 3.897], "face": "(100)", "cells_in_the_ending": 1, "outer_planes_before_relaxing": "Pd, Pd at 1.9 Å", "bare_work_function_eV": 5.18}, "film": {"formula": "Ti2O", "space_group": "P-3m1", "lattice_lengths_A": [2.948, 2.948, 4.814], "face": "(01-11)", "cells_in_the_ending": 1, "outer_planes_before_relaxing": "Ti₂O, Ti₂O at 2.4 Å", "on_the_relaxed_bare_face": "each element's outermost atom lies at a depth of 0.0 Å for O and 0.1 Å for Ti", "note": "The lattice lengths are the unstrained crystal's, and the bare levels the strained film's.", "bare_work_function_eV": 3.62}, "fit": "4 cells of Ti₂O(01-11) on 8 of Pd(100), with [1-213] along [011], in 60.8 Å² and 120 atoms; the film is strained by −1.6% and −3.9% in the plane and +1.4% along its normal", "values": {"work_of_separation_J_per_m2": 4.45, "shortest_distance_across_A": 2.36, "contact_potential_eV": -1.56}, "standard_errors": {}, "definitions": {"work_of_separation_J_per_m2": "The energy to part the interface into two relaxed slabs, with the film still strained.", "shortest_distance_across_A": "The shortest distance between an atom of the substrate and one of the film.", "contact_potential_eV": "The film's work function less the substrate's, on the bare faces that join."}, "search": ["the learned potential PET-MAD, with D3's dispersion, relaxed 32 placings, and has a work of separation of 4.68 J/m² for this one", "Ti₂O ends, before relaxing and in one cell of its face, in Ti₂O, Ti₂O at 2.4 Å"], "other_endings": [], "bonding": "shortest distance across 2.36 Å (Ti–Pd, the film's atom first); contacts within 1.17 times their covalent radii and 0.7 Å of both atoms' shortest: Ti–Pd 39.5 per nm² at 2.36–3.15 Å", "structure": {"cell_A": [[-5.512, 0.0, 0.0], [-2.756, -11.023, 0.0], [0.0, 0.0, 38.4]], "symbols": "Pd Pd Pd Pd Pd Pd Pd Pd Pd Pd Pd Pd Pd Pd Pd Pd Pd Pd Pd Pd Pd Pd Pd Pd Pd Pd Pd Pd Pd Pd Pd Pd Pd Pd Pd Pd Pd Pd Pd Pd Pd Pd Pd Pd Pd Pd Pd Pd Ti O Ti Ti O Ti Ti O Ti Ti O Ti Ti O Ti Ti O Ti Ti O Ti Ti O Ti Ti O Ti Ti O Ti Ti O Ti Ti O Ti Ti O Ti Ti O Ti Ti O Ti Ti O Ti Ti O Ti Ti O Ti Ti O Ti Ti O Ti Ti O Ti Ti O Ti Ti O Ti Ti O Ti", "substrate_atoms": 48, "positions_from_the_learned_potential_A": [[-4.13, -6.89, 7.44], [-5.51, -8.27, 9.36], [-4.13, -6.89, 11.3], [-5.51, -8.27, 13.23], [-4.17, -6.87, 15.17], [-5.48, -8.22, 17.22], [-4.13, -4.13, 7.44], [-5.51, -5.51, 9.36], [-4.13, -4.13, 11.3], [-5.53, -5.51, 13.23], [-4.19, -4.12, 15.18], [-5.6, -5.53, 17.26], [-4.13, -1.38, 7.44], [-5.51, -2.76, 9.36], [-4.13, -1.38, 11.3], [-5.52, -2.76, 13.22], [-4.12, -1.37, 15.15], [-5.61, -2.82, 17.23], [-6.89, -6.89, 7.44], [-2.75, -8.27, 9.36], [-6.89, -6.89, 11.3], [-2.75, -8.26, 13.23], [-6.9, -6.9, 15.19], [-2.76, -8.28, 17.12], [-1.38, -4.13, 7.44], [-2.75, -5.51, 9.36], [-1.38, -4.13, 11.3], [-2.77, -5.51, 13.23], [-1.41, -4.15, 15.17], [-2.83, -5.49, 17.1], [-1.38, -1.38, 7.44], [-2.75, -2.76, 9.36], [-1.38, -1.38, 11.3], [-2.76, -2.76, 13.23], [-1.35, -1.37, 15.16], [-2.8, -2.68, 17.08], [-4.13, -9.64, 7.44], [-5.51, -11.02, 9.36], [-4.13, -9.64, 11.3], [-5.49, -11.02, 13.22], [-4.09, -9.63, 15.16], [-5.32, -10.94, 17.2], [-6.89, -9.64, 7.44], [-8.27, -11.02, 9.36], [-6.89, -9.64, 11.3], [-8.25, -11.02, 13.22], [-6.83, -9.65, 15.19], [-5.39, -0.05, 17.12], [-0.67, -2.01, 30.85], [-4.45, -3.03, 30.96], [-2.67, -4.04, 30.61], [-4.65, -3.09, 28.68], [-2.85, -4.09, 28.51], [-1.76, -2.34, 28.38], [-3.18, -4.18, 26.39], [-2.06, -2.42, 26.26], [-5.76, -3.43, 26.13], [-2.39, -2.49, 24.11], [-6.1, -3.5, 23.95], [-4.99, -1.74, 23.87], [-6.39, -3.59, 21.79], [-5.3, -1.83, 21.7], [-3.47, -2.83, 21.65], [-5.57, -1.88, 19.46], [-4.52, -0.16, 19.69], [-2.03, -3.96, 19.18], [-5.49, -4.77, 30.85], [-3.76, -5.79, 30.96], [-1.98, -6.79, 30.61], [-3.96, -5.85, 28.68], [-2.16, -6.85, 28.51], [-6.58, -5.1, 28.38], [-2.49, -6.94, 26.39], [-1.37, -5.18, 26.26], [-5.07, -6.19, 26.13], [-1.7, -5.25, 24.11], [-5.41, -6.25, 23.94], [-4.3, -4.5, 23.87], [-5.71, -6.35, 21.76], [-4.61, -4.59, 21.68], [-2.78, -5.58, 21.63], [-4.83, -4.62, 19.41], [-3.78, -2.92, 19.68], [-6.93, -6.72, 19.17], [-4.8, -7.52, 30.85], [-3.08, -8.55, 30.96], [-6.8, -9.55, 30.61], [-3.27, -8.6, 28.68], [-6.99, -9.6, 28.51], [-5.89, -7.85, 28.38], [-7.32, -9.7, 26.39], [-6.19, -7.93, 26.26], [-4.39, -8.94, 26.13], [-6.52, -8.0, 24.11], [-4.72, -9.01, 23.95], [-3.61, -7.25, 23.87], [-5.03, -9.09, 21.76], [-3.92, -7.34, 21.69], [-2.11, -8.33, 21.64], [-4.19, -7.38, 19.27], [-3.1, -5.67, 19.66], [-6.31, -9.48, 19.22], [-4.12, -10.28, 30.85], [-5.14, -0.28, 30.96], [-3.36, -1.28, 30.61], [-5.34, -0.33, 28.68], [-3.54, -1.34, 28.51], [-5.2, -10.61, 28.38], [-3.87, -1.43, 26.39], [-5.51, -10.69, 26.26], [-0.94, -0.67, 26.13], [-5.83, -10.76, 24.11], [-1.28, -0.74, 23.96], [-2.93, -10.01, 23.87], [-1.58, -0.81, 21.8], [-3.24, -10.09, 21.71], [-4.18, -0.06, 21.66], [-3.56, -10.16, 19.29], [-2.47, -8.44, 19.67], [-2.81, -1.21, 19.29]], "relaxed_positions_A": [[-4.13, -6.89, 7.44], [-5.51, -8.27, 9.36], [-4.13, -6.89, 11.3], [-5.51, -8.26, 13.24], [-4.17, -6.87, 15.21], [-5.45, -8.23, 17.26], [-4.13, -4.13, 7.44], [-5.51, -5.51, 9.36], [-4.13, -4.13, 11.3], [-5.53, -5.51, 13.24], [-4.21, -4.12, 15.21], [-5.61, -5.53, 17.31], [-4.13, -1.38, 7.44], [-5.51, -2.76, 9.36], [-4.13, -1.38, 11.3], [-5.52, -2.76, 13.23], [-4.13, -1.37, 15.16], [-5.65, -2.81, 17.27], [-6.89, -6.89, 7.44], [-2.75, -8.27, 9.36], [-6.89, -6.89, 11.3], [-2.74, -8.26, 13.23], [-6.89, -6.9, 15.22], [-2.73, -8.27, 17.15], [-1.38, -4.13, 7.44], [-2.75, -5.51, 9.36], [-1.38, -4.13, 11.3], [-2.77, -5.51, 13.24], [-1.42, -4.15, 15.21], [-2.84, -5.48, 17.14], [-1.38, -1.38, 7.44], [-2.75, -2.76, 9.36], [-1.38, -1.38, 11.3], [-2.76, -2.77, 13.23], [-1.36, -1.37, 15.18], [-2.84, -2.67, 17.11], [-4.13, -9.64, 7.44], [-5.51, -11.02, 9.36], [-4.13, -9.64, 11.3], [-5.5, -11.02, 13.23], [-4.09, -9.62, 15.18], [-5.33, -10.94, 17.22], [-6.89, -9.64, 7.44], [-8.27, -11.02, 9.36], [-6.89, -9.64, 11.3], [-8.25, -11.01, 13.23], [-6.83, -9.65, 15.21], [-5.39, -0.04, 17.14], [-0.66, -2.0, 30.88], [-4.45, -3.02, 30.98], [-2.66, -4.03, 30.64], [-4.64, -3.08, 28.71], [-2.84, -4.08, 28.54], [-1.75, -2.33, 28.41], [-3.17, -4.17, 26.42], [-2.05, -2.41, 26.29], [-5.75, -3.42, 26.15], [-2.38, -2.48, 24.14], [-6.09, -3.49, 23.98], [-4.98, -1.74, 23.9], [-6.39, -3.58, 21.79], [-5.29, -1.83, 21.73], [-3.46, -2.83, 21.68], [-5.55, -1.89, 19.44], [-4.54, -0.17, 19.73], [-2.05, -3.98, 19.2], [-5.48, -4.76, 30.88], [-3.76, -5.78, 30.98], [-1.97, -6.78, 30.64], [-3.95, -5.84, 28.71], [-2.15, -6.84, 28.54], [-6.57, -5.09, 28.41], [-2.48, -6.93, 26.42], [-1.36, -5.17, 26.29], [-5.07, -6.18, 26.15], [-1.69, -5.24, 24.14], [-5.4, -6.25, 23.98], [-4.29, -4.5, 23.9], [-5.71, -6.35, 21.76], [-4.6, -4.59, 21.71], [-2.77, -5.58, 21.67], [-4.82, -4.63, 19.43], [-3.78, -2.93, 19.72], [-6.94, -6.75, 19.21], [-4.8, -7.51, 30.88], [-3.07, -8.54, 30.98], [-6.79, -9.54, 30.64], [-3.26, -8.59, 28.71], [-6.98, -9.59, 28.54], [-5.88, -7.84, 28.41], [-7.31, -9.69, 26.42], [-6.19, -7.92, 26.29], [-4.38, -8.93, 26.15], [-6.51, -7.99, 24.14], [-4.71, -9.0, 23.98], [-3.6, -7.25, 23.9], [-5.02, -9.09, 21.76], [-3.92, -7.34, 21.73], [-2.09, -8.34, 21.68], [-4.18, -7.37, 19.28], [-3.1, -5.69, 19.72], [-6.31, -9.49, 19.26], [-4.11, -10.27, 30.88], [-5.13, -0.27, 30.98], [-3.35, -1.27, 30.64], [-5.33, -0.32, 28.71], [-3.53, -1.33, 28.54], [-5.19, -10.6, 28.41], [-3.86, -1.42, 26.42], [-5.5, -10.68, 26.29], [-0.93, -0.66, 26.15], [-5.82, -10.75, 24.14], [-1.27, -0.74, 23.98], [-2.91, -10.01, 23.9], [-1.57, -0.81, 21.8], [-3.23, -10.09, 21.75], [-4.16, -0.06, 21.69], [-3.54, -10.14, 19.25], [-2.48, -8.44, 19.73], [-2.81, -1.22, 19.29]], "largest_force_eV_per_A": 0.026}, "run_times": ["structure search with the learned potential PET-MAD and D3 (120 atoms): 138 s on 16 vCPUs (AMD EPYC).", "r²SCAN+rVV10 relaxation of a slab in our DFT code, 3 runs (48 to 120 atoms): 36 to 392 s each on 16 vCPUs (AMD EPYC, Intel Xeon).", "r²SCAN+rVV10 single point of a slab in our DFT code, 3 runs (48 to 120 atoms): 70 to 491 s each on 16 vCPUs (AMD EPYC, Intel Xeon)."]}